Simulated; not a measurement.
{"formula": "C12H16O6", "space_group": "P-1", "property": "relaxed structure and formation energy", "method": {"name": "r²SCAN+rVV10", "program": "dft", "known_error": "On molecular and organic crystals with hydrogen in our tests, none with a Hubbard U, it put 14 formation energies 0.1 eV per atom below their measured enthalpies, and made volumes 5% too small, on average. Its competing phases and elements may have used any of our builds. Put on one zero, their energies agreed within 0.13 meV per atom in nine of ten, but about one magnetic run in fifty ended in another state."}, "notes": ["The hull is built from a list of measured and predicted phases of these elements, in the same method. Most of those were relaxed by a learned potential and then loosely by DFT, which in a few left the potential's cell as it was.", "The formation energy leaves out zero-point energy, which matters with so much hydrogen.", "The cohesive energy is relative to free atoms, and not to free molecules.", "An organic compound can lie far above the hull and still keep, since its bonds change only over high barriers.", "The groups are judged by their atoms' distances, and leave out bonds to metals.", "A label such as C1 counts that element's sites, in the structure's order.", "The formation energy is relative to graphite, H₂ molecules and O₂ molecules.", "In a crystal of molecules, the gap in r²SCAN+rVV10 was typically 35 to 45% narrower than by G₀W₀ in our tests."], "values": {"formation_energy_eV_per_atom": -0.406, "energy_above_hull_meV_per_atom": 197, "cohesive_energy_eV_per_atom": 4.73, "band_gap_eV": 5.27, "gap_is_direct": true, "least_direct_gap_eV": 5.27, "density_g_per_cm3": 1.43, "volume_Å3_per_atom": 8.73, "magnetic_order": "none", "covalent_groups_of_non_metals_per_formula_unit": {"C12H16O6": 1}, "dimensions_of_bonding": 0, "is_polar": false, "nearest_neighbours_Å": {"C–H": 1.09, "C–O": 1.2, "C–C": 1.49}, "neighbours": {"C1 and C11": "3 H at 1.09 Å and 1 O at 1.44 Å", "C2 and C3": "3 H at 1.09 Å and 1 C at 1.49 to 1.52 Å", "C4 and C9": "2 O at 1.21 to 1.34 Å (124 to 125° apart) and 1 C at 1.52 to 1.53 Å", "C5": "3 C (1 at 1.49, 1 at 1.51 and 1 at 1.54 Å) and 1 O at 1.52 Å", "C6": "2 H at 1.09 Å (108° apart) and 2 C at 1.51 and 1.54 Å (C–C–C 106°)", "C7 and C8": "1 H at 1.09 Å and 3 C at 1.51 to 1.56 Å", "C10": "2 O at 1.20 and 1.36 Å (127° apart) and 1 C at 1.51 Å", "C12": "4 C at 1.52 to 1.56 Å", "H1, H2, H3, H4, H5, H6, H7, H8, H9, H10, H11, H12, H13, H14, H15 and H16": "1 C at 1.09 Å", "O1, O3 and O4": "1 C at 1.20 to 1.21 Å", "O2 and O6": "2 C at 1.33 to 1.44 Å (115 to 117° apart)", "O5": "2 C at 1.36 and 1.52 Å (91° apart)"}, "lowest_mixture_of_other_formulas": [{"formula": "H2O", "space_group": "R-3", "share_of_atoms": 0.529, "formation_energy_eV_per_atom": -1.067, "structure_is_from": "the Materials Project"}, {"formula": "C", "share_of_atoms": 0.324}, {"formula": "CH4", "space_group": "I-43m", "share_of_atoms": 0.147, "formation_energy_eV_per_atom": -0.258, "structure_is_from": "the Materials Project"}], "energy_above_that_mixture_meV_per_atom": 197}, "structure": {"cell": {"a": 6.75, "b": 9.322, "c": 10.108, "alpha": 103.07, "beta": 90.14, "gamma": 106.05}, "sites": [["C", "2i", -0.0019, 0.4434, 0.2949], ["C", "2i", 0.1976, 0.279, 0.9953], ["C", "2i", 0.2054, 0.019, 0.5982], ["C", "2i", 0.2747, 0.6664, 0.3027], ["C", "2i", 0.3622, 0.2634, 0.899], ["C", "2i", 0.3816, 0.3534, 0.7907], ["C", "2i", 0.3841, 0.1035, 0.8304], ["C", "2i", 0.4122, 0.0998, 0.6791], ["C", "2i", 0.4278, 0.2954, 0.5384], ["C", "2i", 0.4212, 0.8483, 0.0772], ["C", "2i", 0.485, 0.247, 0.3056], ["C", "2i", 0.49, 0.2728, 0.6756], ["H", "2i", 0.0142, 0.6679, 0.6839], ["H", "2i", 0.0677, 0.5702, 0.8075], ["H", "2i", 0.0781, 0.49, 0.6304], ["H", "2i", 0.0469, 0.2371, 0.9389], ["H", "2i", 0.0886, 0.0767, 0.6349], ["H", "2i", 0.1513, 0.9001, 0.6067], ["H", "2i", 0.1962, 0.2119, 0.0711], ["H", "2i", 0.2171, 0.0155, 0.49], ["H", "2i", 0.2216, 0.3994, 0.0468], ["H", "2i", 0.2262, 0.3433, 0.7513], ["H", "2i", 0.2688, 0.0034, 0.8485], ["H", "2i", 0.3388, 0.159, 0.2707], ["H", "2i", 0.3935, 0.7797, 0.7571], ["H", "2i", 0.4597, 0.475, 0.8301], ["H", "2i", 0.4692, 0.3594, 0.3035], ["H", "2i", 0.4716, 0.9571, 0.3597], ["O", "2i", 0.1575, 0.7397, 0.2879], ["O", "2i", 0.2169, 0.518, 0.3046], ["O", "2i", 0.287, 0.345, 0.5165], ["O", "2i", 0.2931, 0.9051, 0.0482], ["O", "2i", 0.4306, 0.7027, 0.0231], ["O", "2i", 0.4551, 0.7549, 0.5578]], "relaxed_in": "r²SCAN+rVV10", "before_relaxation": {"source": "a measured one from the Crystallography Open Database", "space_group": "P-1", "cell": {"a": 6.891, "b": 9.592, "c": 10.273, "alpha": 102.61, "beta": 90.22, "gamma": 106.98}, "sites": [["C", "2i", 0.0107, 0.4524, 0.2982], ["C", "2i", 0.1997, 0.2708, 0.9949], ["C", "2i", 0.2033, 0.0147, 0.605], ["C", "2i", 0.2851, 0.6703, 0.3027], ["C", "2i", 0.361, 0.2586, 0.8994], ["C", "2i", 0.3776, 0.3456, 0.7913], ["C", "2i", 0.3844, 0.1042, 0.8333], ["C", "2i", 0.4081, 0.0986, 0.6833], ["C", "2i", 0.4186, 0.2891, 0.542], ["C", "2i", 0.4216, 0.8443, 0.0759], ["C", "2i", 0.4766, 0.2488, 0.3125], ["C", "2i", 0.4825, 0.2677, 0.6776], ["H", "2i", 0.0144, 0.6463, 0.6814], ["H", "2i", 0.0471, 0.5596, 0.7923], ["H", "2i", 0.0532, 0.4866, 0.6372], ["H", "2i", 0.0659, 0.2326, 0.9455], ["H", "2i", 0.1026, 0.0656, 0.6376], ["H", "2i", 0.1583, 0.9119, 0.6174], ["H", "2i", 0.2041, 0.2118, 0.0611], ["H", "2i", 0.2175, 0.0126, 0.5098], ["H", "2i", 0.2238, 0.3759, 0.0407], ["H", "2i", 0.241, 0.3432, 0.7587], ["H", "2i", 0.277, 0.017, 0.8529], ["H", "2i", 0.3414, 0.1786, 0.2817], ["H", "2i", 0.4233, 0.7772, 0.7481], ["H", "2i", 0.4597, 0.4513, 0.8259], ["H", "2i", 0.4754, 0.3509, 0.3135], ["H", "2i", 0.4872, 0.9515, 0.3496], ["O", "2i", 0.1708, 0.74, 0.2874], ["O", "2i", 0.2274, 0.5255, 0.3064], ["O", "2i", 0.2849, 0.3398, 0.5223], ["O", "2i", 0.2946, 0.8956, 0.0461], ["O", "2i", 0.4347, 0.7035, 0.024], ["O", "2i", 0.4692, 0.7601, 0.5535]]}}, "measured": ["Measured at 110 K: a = 6.891 Å, b = 9.592 Å, c = 10.273 Å, α = 102.61°, β = 90.22° and γ = 106.98° (Nature Chemistry, 2013; COD 1552065). The relaxed volume is 6.0% smaller. In the measured cell, the relaxed fractional coordinates put every atom but H within 0.11 Å of its measured place, and every H within 0.24 Å. A measured place of H is often rough, above all where it was found with X-rays, which hardly see H and put it too near the atom that it is bonded to."], "notes_on_the_results": {"notes": ["DFT reaches this structure both by itself and after a learned potential has taken the relaxation's first steps. No distortion of lower symmetry was looked for, except any that an order of spins or orbitals brings, so the crystal may be unstable against one.", "Its volume ends 6% smaller than in the measured structure from which it began. The calculation leaves out thermal and zero-point expansion.", "The strongest bonds, judged by their lengths, form separate C₁₂H₁₆O₆ groups, and the shortest contact between those is H–H at 2.23 Å. Between atoms other than H it is O–O at 3.06 Å.", "Another structure of this formula, a measured one (COD 2015669) in space group P2_1/c, made of separate C₆H₈O₃ molecules, lies 47 meV per atom below the crystal. That structure has a formation energy of −0.453 eV per atom and 8.2 Å³ per atom, and is listed with 68 atoms in its primitive cell. On its own mesh of k-points, that structure's gap is 4.0 eV in r²SCAN+rVV10.", "No moments survive from a start with parallel spins.", "The band gap is direct, at a point near k = (0.5, −0.42, 0.25). The valence bands are as high at the zone-boundary point k = (0.5, −0.5, 0.5), to within 0.01 eV. Here k is in the reciprocal axes of the conventional cell."]}, "run_times": {"relaxation_and_ground_state": ["The learned potential PET-MAD, first guess at the structure, which DFT may not use (68 atoms): 65 s on 4 vCPUs (AMD EPYC).", "r²SCAN+rVV10 single point, 2 runs (68 atoms, 16 k-points, spin-polarised): 9 to 24 s each on 16 vCPUs.", "r²SCAN+rVV10 relaxation, 4 runs (68 atoms): from 14 s (12 k-points, 12 steps) to 23 s (16 k-points, 16 steps) on 16 vCPUs (AMD EPYC), summing to 70 s.", "r²SCAN+rVV10 single point with band energies, 2 runs (68 atoms, 16 k-points): 17 s (bands at 52 k-points) and 33 s (bands at 77 k-points) on 16 vCPUs.", "Together these used 45 vCPU-minutes."]}}